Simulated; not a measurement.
{"formula": "Cs2Ce(BO3)2", "space_group": "R-3m", "property": "orbital make-up of the electronic states", "method": {"name": "r²SCAN, with Löwdin's projections of the states", "program": "our DFT code", "known_error": "In our tests on 61 crystals, our DFT code and VASP agreed within 0.05 eV on a centre and 1 point on a share nine times in ten, but another choice of orbitals often changes a share by 10 to 60% of itself, and typically moves a centre by 0.1 eV, or by 0.3 for an early metal's d and 0.7 for a metal's p."}, "notes": ["Our DFT code projects the states on free atoms' orbitals, made orthogonal by Löwdin's method, and our own script averages over energy, so counts and shares are approximate.", "A shell's centre is the mean energy of the middle 80% of its filled states, over all its element's atoms, and its marks are the means around their 10% and 90% points. Its count includes its share of the bonds, so a formally empty shell has one too.", "What a shell has below the lowest energy that is counted, as in the 2s bands of N, O and F, is left out, so its count can be short.", "Energies are from the valence-band top, and states are counted down to −12 eV, or −17 for Cs 5p. A shell may have gaps between its marks, so its centre is a mean and needn't be a level. Weight in a distant band can pull a mark far out, and the centre too.", "The shares of the highest filled and the lowest empty state are means over any states that are degenerate with them. Those within 0.3 eV can differ, since a flatter band nearby can outweigh that state.", "The rest of the states lies in shells that aren't named, such as most elements' outer s, or in no orbital, as between the atoms. Most metals' empty p shells aren't projected on, so their neighbours' counts and shares take in part of that weight.", "The empty d shell of Cs isn't projected on, so the other atoms' shares take in part of that weight.", "The d shell of Ce is wide enough to take in part of the neighbours' states, so its weight in the filled states can be too high.", "These states are calculated without spin–orbit coupling, which would split Ce 4f and Cs 5p.", "The remaining notes are on the crystal's structure and ground state.", "The gap in r²SCAN is typically 20 to 30% too narrow, by our tests."], "values": {"filled_shells": {"Cs 5p": {"electrons_per_atom": 5.9, "centre_eV": -6.97, "lower_mark_eV": -7.5, "upper_mark_eV": -5.7}, "Ce 5d": {"electrons_per_atom": 1.5, "centre_eV": -3.51, "lower_mark_eV": -6.4, "upper_mark_eV": -1.4}, "Ce 4f": {"electrons_per_atom": 0.9, "centre_eV": -1.77, "lower_mark_eV": -4.3, "upper_mark_eV": -0.7}, "B 2p": {"electrons_per_atom": 1.0, "centre_eV": -4.04, "lower_mark_eV": -5.6, "upper_mark_eV": -3.4}, "O 2p": {"electrons_per_atom": 4.9, "centre_eV": -2.49, "lower_mark_eV": -5.4, "upper_mark_eV": -0.8}}, "shares_within_0.3_eV_of_the_valence_band_top_percent": {"O 2p": 97, "Ce 4f": 1, "the rest": 2}, "shares_within_0.3_eV_of_the_conduction_band_bottom_percent": {"Ce 4f": 97, "O 2p": 3}, "shares_of_the_highest_filled_state_percent": {"O 2p": 99, "the rest": 1}, "shares_of_the_lowest_empty_state_percent": {"Ce 4f": 99, "B 2p": 1}}, "structure": {"cell": {"a": 5.609, "c": 20.359}, "sites": [["Cs", "6c", 0, 0, 0.2119], ["Ce", "3a", 0, 0, 0], ["B", "6c", 0, 0, 0.3959], ["O", "18h", 0.1424, 0.8576, 0.6032]], "relaxed_in": "r²SCAN", "starting_structure": "a calculated one from the Alexandria database"}, "ground_state": {"method": "r²SCAN", "program": "our DFT code", "energy_above_hull_meV_per_atom": 27, "magnetic_order": "none"}, "notes_on_the_results": {"notes": ["The highest energy at which Cs 5p holds most of the states is −6.35 eV, with no empty range between that and the next filled states."]}, "run_times": {"this_property": ["Our DFT code, r²SCAN single point with density of states (11 atoms, 6×6×6 k-mesh, 12×12×12 k-mesh for the density of states): 16 s on 16 vCPUs (Intel Xeon)."]}}